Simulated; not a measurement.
{"formula": "Cs3Nb2Cl9", "space_group": "P6_3/mmc", "property": "relaxed structure and formation energy", "method": {"name": "r²SCAN+rVV10", "program": "dft", "known_error": "On compounds with a large volume per atom in our tests, it missed measured formation enthalpies by 0.06 eV per atom and volumes by 1.7% on average. Its competing phases and elements may have used any of our builds. Put on one zero, their energies agreed within 0.13 meV per atom in nine of ten, but about one magnetic run in fifty ended in another state."}, "notes": ["A learned potential took the relaxation's first steps, and DFT finished it. No distortion of lower symmetry was looked for, except any that an order of spins or orbitals brings, so the crystal may be unstable against one.", "The hull is built from a list of measured and predicted phases of these elements, in the same method. Most of those were relaxed by a learned potential and then loosely by DFT, which in a few left the potential's cell as it was.", "In our tests the cohesive energies of 22 transition metals missed by 0.4 eV per atom on average, and a compound carries its elements' errors in proportion.", "A label such as Cs1 counts that element's sites, in the structure's order.", "The formation energy is relative to bcc Cs, bcc Nb and Cl₂ molecules.", "Our list of phases has no other structure of this formula, so none was compared.", "Its gap is called direct or indirect in the zone of the magnetic cell, which is twice as large as the crystal's primitive cell and folds its bands.", "Without a U, the gap in r²SCAN+rVV10 of a compound with moments on an open d shell can be several times too narrow.", "r²SCAN+rVV10 can choose the wrong magnetic order, or give one to a crystal that really has none."], "structure": {"cell": {"a": 7.352, "c": 17.286}, "sites": [["Cs", "2b", 0, 0, 0.25], ["Cs", "4f", "1/3", "2/3", 0.0753], ["Nb", "4f", "1/3", "2/3", 0.6736], ["Cl", "6h", 0.4959, 0.9918, 0.25], ["Cl", "12k", 0.1747, 0.3494, 0.5943]], "relaxed_in": "r²SCAN+rVV10", "before_relaxation": {"source": "a calculated one from the Materials Cloud three-dimensional crystals database, as copied in the data set Massive Atomic Diversity", "space_group": "P6_3/mmc", "cell": {"a": 7.359, "c": 17.351}, "sites": [["Cs", "2b", 0, 0, 0.25], ["Cs", "4f", "1/3", "2/3", 0.0734], ["Nb", "4f", "1/3", "2/3", 0.674], ["Cl", "6h", 0.498, 0.996, 0.25], ["Cl", "12k", 0.176, 0.352, 0.5956]]}}, "values": {"formation_energy_eV_per_atom": -2.013, "energy_above_hull_meV_per_atom": 0, "cohesive_energy_eV_per_atom": 3.99, "band_gap_eV": 0.79, "gap_is_direct": false, "least_direct_gap_eV": 0.82, "density_g_per_cm3": 3.71, "volume_Å3_per_atom": 28.9, "magnetic_order": "antiferromagnetic", "kind_of_order_is_decided_in_this_method": true, "net_moment_μB_per_formula_unit": 0.0, "dimensions_of_bonding": 3, "is_polar": false, "nearest_neighbours_Å": {"Nb–Cl": 2.44, "Cs–Cl": 3.49}, "neighbours": {"Cs1": "12 Cl (6 at 3.49 and 6 at 3.68 Å) [CsCl₁₂ anticuboctahedron]", "Cs2": "12 Cl (3 at 3.56, 3 at 3.66 and 6 at 3.69 Å) [CsCl₁₂ cuboctahedron]", "Nb": "6 Cl (3 at 2.44 and 3 at 2.54 Å) and 1 Nb at 2.64 Å [NbCl₆ octahedron, angles 86 to 95°]", "Cl1": "2 Nb at 2.54 Å (63° apart) and 4 Cs (2 at 3.66 and 2 at 3.68 Å)", "Cl2": "1 Nb at 2.44 Å and 4 Cs (1 at 3.49, 1 at 3.56 and 2 at 3.69 Å)"}, "lowest_mixture_of_other_formulas": [{"formula": "Cs2NbCl6", "space_group": "I4/mmm", "share_of_atoms": 0.514, "formation_energy_eV_per_atom": -2.057, "structure_is_by_analogy": true}, {"formula": "Cs2Nb3Cl9", "space_group": "C2/m", "share_of_atoms": 0.4, "formation_energy_eV_per_atom": -1.854, "structure_is_by_analogy": true}, {"formula": "CsCl", "space_group": "Pm-3m", "share_of_atoms": 0.086, "formation_energy_eV_per_atom": -2.341, "structure_is_from": "the Materials Project"}], "energy_above_that_mixture_meV_per_atom": -13}, "notes_on_the_results": {"notes": ["Through its 6 Cl, Nb shares a face with 1 Nb. That count leaves out Cs.", "The relaxed crystal is itself among the listed phases, one built by analogy with a form of Cs₃V₂Cl₉."]}, "run_times": {"relaxation_and_ground_state": ["The learned potential PET-MAD, first guess at the structure, which DFT may not use (28 atoms): 14 s on 4 vCPUs (AMD EPYC).", "r²SCAN+rVV10 single point, 7 runs: from 23 s (28 atoms, 18 k-points, spin-polarised) to 2.0 min (28 atoms, 144 k-points, spin-polarised) on 4 vCPUs, summing to 5.7 min.", "r²SCAN+rVV10 single point (56 atoms, 16 k-points, spin-polarised, light settings): 22 s on 16 vCPUs (AMD EPYC).", "r²SCAN+rVV10 single point, 2 runs (spin-polarised): 3 s (28 atoms, 108 k-points) and 5 s (56 atoms, 54 k-points) on one H100 GPU.", "r²SCAN+rVV10 relaxation (28 atoms, 32 k-points, spin-polarised, 6 steps): 58 s on 4 vCPUs (AMD EPYC 9R45).", "r²SCAN+rVV10 single point, 3 runs (28 atoms, 32 k-points, spin-polarised, light settings): 74 s to 2.1 min each on 4 vCPUs (Intel Xeon 6975P-C), summing to 4.8 min.", "r²SCAN+rVV10 single point (56 atoms, 16 k-points, spin-polarised, light settings): 15 s on one H100 GPU.", "r²SCAN+rVV10 single point (56 atoms, 16 k-points, spin-polarised, light settings): 78 s on 16 vCPUs (AMD EPYC).", "r²SCAN+rVV10 single point with band energies (56 atoms, 54 k-points, bands at 55 k-points, spin-polarised): 1.9 min on 16 vCPUs (AMD EPYC).", "r²SCAN+rVV10 single point with band energies, 2 runs (56 atoms, 54 k-points, spin-polarised): 5 s (bands at 10 k-points) and 5 s (bands at 19 k-points) on one H100 GPU.", "Together these used 1.7 vCPU-hours and 33 s of an H100."]}}